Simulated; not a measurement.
{"formula": "CdNiGa4O8", "space_group": "R3m", "property": "magnetic ordering temperature, exchange couplings and magnons", "method": {"name": "r²SCAN+U (U = 2.4 eV on Ni) fit to collinear orders' energies, with a classical Monte Carlo", "program": "The DFT code and UppASD 6.0.2", "known_error": "On oxides and fluorides with a U it was mostly too low, and came within a quarter of the measured ordering temperature for 7 of 9 in our first test but only 1 of 11 in a second, where it gave 0.1 to 2 times the measured one, and it was far too high for a ferromagnetic iodide."}, "notes": ["These values belong to the calculated collinear order, which may well not be the real one, and another order would have others.", "The couplings are from the energies of collinear orders, with the relaxed crystal held. 6 runs were made, in cells of up to 28 atoms. The k-meshes have 32 to 36 points.", "They are fitted to E = −Σ J e·e over pairs of unit vectors, so a positive J favours parallel spins. There are 3 couplings, out to 8.5 Å, which take in those of longer bonds. They have as many terms as there are energies, so nothing tests the fit.", "The model leaves out anisotropy, which can hold a collinear order against a small gain.", "The Curie–Weiss temperature is much rougher than an ordering temperature, and can have the wrong sign where couplings compete.", "A coupling's neighbours are the number of such pairs that an atom of its first site has, on average.", "With the same couplings, quantum spins S would have mean-field and Curie–Weiss temperatures (S + 1)/S times as large as these classical ones.", "With a U the couplings and magnons may still be too strong. Classical spins order too low, which can hide that in the temperature.", "The remaining notes are on the crystal's structure and ground state.", "In our tests on oxides of divalent Mn or Ni, the gap in r²SCAN with a U was mostly too narrow, by up to 1.8 eV.", "r²SCAN+U can choose the wrong magnetic order, or give one to a crystal that really has none."], "caution": "Some of these results are doubtful; see the notes after them.", "structure": {"cell": {"a": 5.98, "c": 14.669}, "sites": [["Cd", "3a", 0, 0, 0], ["Ni", "3a", 0, 0, 0.3758], ["Ga", "3a", 0, 0, 0.7567], ["Ga", "9b", 0.1631, 0.8369, 0.2114], ["O", "3a", 0, 0, 0.1421], ["O", "3a", 0, 0, 0.6228], ["O", "9b", 0.159, 0.841, 0.4676], ["O", "9b", 0.1884, 0.8116, 0.951]], "relaxed_in": "r²SCAN+U (U = 2.4 eV on Ni)", "starting_structure": "a calculated one from the Alexandria database"}, "values": {"neel_temperature_K": null, "mean_field_temperature_K": 13, "curie_weiss_temperature_K": -29, "model_keeps_the_order": false, "magnon_bandwidth_meV": null, "mean_spins_with_what_they_induce_μB": {"Ni": 2.0}, "chief_couplings": [{"pair": "Ni–Ni", "distance_Å": 5.98, "neighbours": 6, "spins": "opposed", "J_meV": -0.89}, {"pair": "Ni–Ni", "distance_Å": 5.98, "neighbours": 6, "spins": "parallel", "J_meV": -0.35}, {"pair": "Ni–Ni", "distance_Å": 8.46, "neighbours": 6, "spins": "opposed", "J_meV": -0.01}]}, "ground_state": {"method": "r²SCAN+U", "program": "dft", "energy_above_hull_meV_per_atom": 51, "magnetic_order": "antiferromagnetic"}, "notes_on_the_results": {"notes": ["All of one atom's couplings add up to: Ni +3.28 meV. In such a sum each counts as positive where it favours this order. In the model, parallel spins lie 5.4 meV per spin above this order, with the structure held.", "Cooled in UppASD, the model ends in a spiral or canted state, 0.01 meV per spin below this order. That gain is 0.9% of the cooled state's energy. In that state the Ni–Ni pairs at 5.98 Å that are parallel in this order have a mean cosine of +0.62, and the Ni–Ni pairs at 5.98 Å that are opposed in this order have a mean cosine of −0.86.", "In a classical Monte Carlo (UppASD) the cooled state orders at 5.7 K, against 13 K in mean field. Since that state isn't the collinear order that was calculated, only the mean-field figure, which is nearly the same for both, is given as a value. In one direction the order has next to no stiffness, so the Monte Carlo's figure depends much on the shape of the sample that was simulated, and isn't given as a value."]}, "run_times": {"this_property": ["r²SCAN+U single point, 2 runs (28 atoms, 32 k-points, spin-polarised): 17 to 32 s each on 4 vCPUs.", "r²SCAN+U single point, 4 runs (28 atoms, spin-polarised): from 15 s (32 k-points) to 26 s (36 k-points) on 16 vCPUs (Intel Xeon), summing to 85 s.", "UppASD, classical Heisenberg Monte Carlo temperature scan with the model's ground state (2 spins and 18 couplings per cell, supercells of some thousands of spins): 91 s on 16 vCPUs (Intel Xeon).", "Together these used 50 vCPU-minutes."]}}